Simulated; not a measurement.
{"formula": "FePd2Cu2", "space_group": "C2/m", "property": "magnetic moments under pressure", "method": {"name": "r²SCAN, from cells of slightly less and more volume with the shape and atoms relaxed, at 0 K", "program": "dft", "known_error": "In our tests of r²SCAN on three strongly magnetic metals, the net moment's fall with pressure was within 12% of the measured one in two of them, but three times too small in YFe₂, and in 29 crystals whose d ln m/d ln V was 1 or more, another meta-GGA found no magnetic order in half, and typically differed by a factor of two in the rest."}, "notes": ["The remaining notes are on the crystal's structure and ground state.", "r²SCAN puts the magnetic metals Cr, Fe and Co too low in energy beside many of their compounds, so one that has been made can seem unstable, most of all where that element is among its competing phases.", "r²SCAN can give a metal moments that are too large, or that the real one lacks, and can choose the wrong order."], "values": {"log_moment_slope_with_log_volume": 0.28, "hydrostatic_bulk_modulus_GPa": 172}, "structure": {"cell": {"a": 8.209, "b": 3.744, "c": 5.778, "beta": 132.3}, "sites": [["Fe", "2a", 0, 0, 0], ["Pd", "4i", 0.4064, 0, 0.1976], ["Cu", "4i", 0.1961, 0, 0.59]], "relaxed_in": "r²SCAN", "starting_structure": "a calculated one from the Alexandria database"}, "ground_state": {"method": "r²SCAN", "program": "dft", "energy_above_hull_meV_per_atom": 53, "magnetic_order": "ferromagnetic"}, "notes_on_the_results": {"notes": ["With 2% less and more volume (steps of 0.02 in ln V), and the shape and atoms relaxed, in the same magnetic order, the pressure changes by +3.62 and −3.26 GPa, which is a bulk modulus of 172 GPa. Each 1% of volume changes a by 0.30%, b by 0.33% and c by 0.31%, and the angles too.", "The integral of the spin density's size, which is 0.86 μB per atom, changes by −0.57% when squeezed and by +0.54% when stretched, so d ln m/d ln V is 0.28. The net moment changes by −0.019 and +0.018 μB per formula unit."]}, "run_times": {"this_property": ["r²SCAN relaxation in a fixed cell, 9 runs (5 atoms, 1,296 k-points, spin-polarised): from 10 s (1 step) to 31 s (3 steps) on 16 vCPUs, summing to 3.0 min."]}}